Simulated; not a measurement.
{"formula": "C10H4Cl2N4S4", "space_group": "P2_1/c", "property": "Bader charges", "method": {"name": "r²SCAN+rVV10, with Bader's analysis of the density", "program": "our DFT code", "known_error": "In our tests on over 100 crystals, our DFT code's and VASP's mean charges of an element differed by 0.01 e in the median, and by about 0.3 e at most, in perchlorates, where our DFT code's match a calculation with all the electrons."}, "notes": ["Sites are numbered by element in the order of the structure's list, and are given only where an element's atoms differ by 0.05 e or more.", "A Bader charge is not an oxidation state: in a salt it's usually smaller, and in an alloy it also counts how the atoms share the space.", "Our own script averages the atoms' charges, and gives any maximum of the density on a bond between two like atoms of a non-metal or metalloid to those atoms."], "caution": "The crystal's structure or ground state is in some doubt; see the notes after the results.", "values": {"mean_charges_e": {"C": 0.39, "H": 0.07, "N": -1.34, "S": 0.38, "Cl": -0.17}, "charges_of_unlike_sites_e": {"C1": 0.47, "C2": 0.69, "C3": 0.85, "C4": -0.05, "C5": -0.01, "N1": -1.31, "N2": -1.37, "S1": 0.7, "S2": 0.05}, "mean_basin_volumes_Å3": {"C": 8.9, "H": 6.3, "N": 15.1, "S": 23.6, "Cl": 28.6}}, "structure": {"cell": {"a": 3.789, "b": 23.958, "c": 8.111, "beta": 116.87}, "sites": [["C", "4e", 0.0085, 0.038, 0.1342], ["C", "4e", 0.048, 0.6241, 0.2369], ["C", "4e", 0.0657, 0.6555, 0.0861], ["C", "4e", 0.2237, 0.5485, 0.5552], ["C", "4e", 0.2322, 0.5113, 0.687], ["H", "4e", 0.4183, 0.5191, 0.8328], ["H", "4e", 0.4149, 0.5848, 0.5994], ["N", "4e", 0.0104, 0.0715, 0.2729], ["N", "4e", 0.0879, 0.709, 0.0874], ["S", "4e", 0.1035, 0.7416, 0.2681], ["S", "4e", 0.0912, 0.6714, 0.4164], ["Cl", "4e", 0.0511, 0.6187, 0.9019]], "relaxed_in": "r²SCAN+rVV10", "starting_structure": "a measured one from the Crystallography Open Database"}, "ground_state": {"method": "r²SCAN+rVV10", "program": "our DFT code", "energy_above_hull_meV_per_atom": 327, "magnetic_order": "none"}, "notes_on_the_results": {"notes": ["The remaining notes are on the crystal's structure and ground state.", "Its volume ends 5% smaller than in the measured structure from which it began. The calculation leaves out thermal and zero-point expansion.", "In our tests on crystals of molecules, so narrow a gap in r²SCAN+rVV10 was typically 25 to 40% narrower than HSE06's, which may itself be too narrow."]}, "run_times": {"this_property": ["Our DFT code, r²SCAN+rVV10 single point with Bader charges (48 atoms, 60 k-points): 25 s on 16 vCPUs (AMD EPYC)."]}}